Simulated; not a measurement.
{"formula": "RbKAs2P", "space_group": "Fmmm", "property": "orbital make-up of the electronic states", "method": {"name": "r²SCAN+rVV10, with Löwdin's projections of the states", "program": "our DFT code", "known_error": "In our tests on 61 crystals, our DFT code and VASP agreed within 0.05 eV on a centre and 1 point on a share nine times in ten, but another choice of orbitals often changes a share by 10 to 60% of itself, and typically moves a centre by 0.1 eV, or by 0.3 for an early metal's d and 0.7 for a metal's p."}, "notes": ["Our DFT code projects the states on free atoms' orbitals, made orthogonal by Löwdin's method, and our own script averages over energy, so counts and shares are approximate.", "A shell's centre is the mean energy of the middle 80% of its filled states, over all its element's atoms, and its marks are the means around their 10% and 90% points. Its count includes its share of the bonds, so a formally empty shell has one too.", "Energies are from the valence-band top, and states are counted down to −17 eV. A shell may have gaps between its marks, so its centre is a mean and needn't be a level. Weight in a distant band can pull a mark far out, and the centre too.", "The shares of the highest filled and the lowest empty state are means over any states that are degenerate with them. Those within 0.3 eV can differ, since a flatter band nearby can outweigh that state.", "The rest of the states lies in shells that aren't named, such as most elements' outer s, or in no orbital, as between the atoms. Most metals' empty p shells aren't projected on, so their neighbours' counts and shares take in part of that weight.", "These states are calculated without spin–orbit coupling, which would split Rb 4p."], "caution": "The crystal's structure or ground state is in some doubt; see the notes after the results.", "structure": {"cell": {"a": 8.987, "b": 9.807, "c": 14.336}, "sites": [["Rb", "8h", 0, 0.23, 0], ["K", "8f", 0.25, 0.25, 0.25], ["As", "16n", 0.2193, 0, 0.4164], ["P", "8i", 0, 0, 0.3368]], "relaxed_in": "r²SCAN+rVV10", "starting_structure": "a calculated one from the Open Quantum Materials Database"}, "values": {"filled_shells": {"Rb 4p": {"electrons_per_atom": 6.0, "centre_eV": -11.78, "lower_mark_eV": -12.1, "upper_mark_eV": -11.6}, "K 3p": {"electrons_per_atom": 6.0, "centre_eV": -14.85, "lower_mark_eV": -14.9, "upper_mark_eV": -14.8}, "As 4s": {"electrons_per_atom": 1.7, "centre_eV": -10.8, "lower_mark_eV": -13.7, "upper_mark_eV": -5.4}, "As 4p": {"electrons_per_atom": 3.7, "centre_eV": -2.94, "lower_mark_eV": -8.1, "upper_mark_eV": -0.6}, "P 3p": {"electrons_per_atom": 3.8, "centre_eV": -3.01, "lower_mark_eV": -8.1, "upper_mark_eV": -0.7}}, "shares_within_0.3_eV_of_the_valence_band_top_percent": {"As 4p": 66, "P 3p": 27, "the rest": 7}, "shares_within_0.3_eV_of_the_conduction_band_bottom_percent": {"As 4p": 56, "As 4s": 13, "P 3p": 10, "the rest": 22}, "shares_of_the_highest_filled_state_percent": {"As 4p": 96, "the rest": 4}, "shares_of_the_lowest_empty_state_percent": {"As 4p": 55, "As 4s": 14, "P 3p": 7, "the rest": 25}}, "ground_state": {"method": "r²SCAN+rVV10", "program": "our DFT code", "energy_above_hull_meV_per_atom": 23, "magnetic_order": "none"}, "notes_on_the_results": {"notes": ["The highest energy at which Rb 4p holds most of the states is −11.37 eV, and the next band begins 1.15 eV above that. The highest energy at which K 3p holds most of the states is −14.77 eV, and the next band begins 0.90 eV above that.", "The remaining notes are on the crystal's structure and ground state.", "At its size, the gap in r²SCAN+rVV10 is typically 20 to 40% too narrow, by our tests, and can be under half the real one."]}, "run_times": {"this_property": ["Our DFT code, r²SCAN+rVV10 single point with density of states (10 atoms, 5×5×5 k-mesh, 9×9×9 k-mesh for the density of states): 35 s on 16 vCPUs (Intel Xeon)."]}}